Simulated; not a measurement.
{"formula": "SrPt2ZnIn", "space_group": "I-4m2", "property": "Bader charges", "method": {"name": "r²SCAN, with Bader's analysis of the density", "program": "our DFT code", "known_error": "In our tests on over 100 crystals, our DFT code's and VASP's mean charges of an element differed by 0.01 e in the median, and by about 0.3 e at most, in perchlorates, where our DFT code's match a calculation with all the electrons."}, "notes": ["A Bader charge is not an oxidation state: in a salt it's usually smaller, and in an alloy it also counts how the atoms share the space.", "Our own script averages the atoms' charges, and gives any maximum of the density on a bond between two like atoms of a non-metal or metalloid to those atoms.", "Electrons between the atoms, as in an electride, count as an atom's unless the density has a maximum there.", "The values leave out spin–orbit coupling."], "values": {"mean_charges_e": {"Sr": 1.45, "Pt": -1.21, "Zn": 0.37, "In": 0.6}, "mean_basin_volumes_Å3": {"Sr": 18.4, "Pt": 27.3, "Zn": 15.2, "In": 19.0}}, "structure": {"cell": {"a": 4.282, "c": 11.684}, "sites": [["Sr", "2a", 0, 0, 0], ["Pt", "4e", 0, 0, 0.3871], ["Zn", "2c", 0, 0.5, 0.25], ["In", "2d", 0, 0.5, 0.75]], "relaxed_in": "r²SCAN", "starting_structure": "a calculated one from the Alexandria database"}, "ground_state": {"method": "r²SCAN", "program": "our DFT code", "energy_above_hull_meV_per_atom": 54, "magnetic_order": "none"}, "run_times": {"this_property": ["Our DFT code, r²SCAN single point with Bader charges (5 atoms, 864 k-points): 23 s on 4 vCPUs (AMD EPYC)."]}}